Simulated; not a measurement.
{"formula": "Mg18Al11", "space_group": "Cm", "property": "relaxed structure and formation energy", "method": {"name": "r²SCAN", "program": "dft", "known_error": "On alloys and other crystals with few anions or none in our tests, it missed measured formation enthalpies by 0.05 eV per atom and volumes by 1.5% on average. Its competing phases and elements may have used any of our builds. Put on one zero, their energies agreed within 0.13 meV per atom in nine of ten, but about one magnetic run in fifty ended in another state."}, "notes": ["A learned potential took the relaxation's first steps, and DFT finished it. No distortion of lower symmetry was looked for, except any that an order of spins or orbitals brings, so the crystal may be unstable against one.", "The hull is built from a list of measured and predicted phases of these elements, in the same method. Most of those were relaxed by a learned potential and then loosely by DFT, which in a few left the potential's cell as it was.", "The states at the Fermi level are averaged over about 0.1 eV.", "A label such as Mg1 counts that element's sites, in the structure's order.", "The formation energy is relative to hcp Mg and fcc Al.", "Our list of phases has no other structure of this formula, so none was compared.", "The relaxed crystal is itself among the listed phases, one from the Materials Project."], "structure": {"cell": {"a": 10.513, "b": 14.824, "c": 9.092, "beta": 125.17}, "sites": [["Mg", "2a", 0, 0, 0], ["Mg", "2a", 0.0027, 0, 0.3487], ["Mg", "2a", 0.3124, 0, 0.0612], ["Mg", "2a", 0.348, 0, 0.6952], ["Mg", "2a", 0.602, 0, 0.6289], ["Mg", "2a", 0.6325, 0, 0.1656], ["Mg", "4b", 0.0154, 0.3011, 0.6621], ["Mg", "4b", 0.0407, 0.355, 0.3465], ["Mg", "4b", 0.1999, 0.1997, 0.0318], ["Mg", "4b", 0.3309, 0.3269, 0.3492], ["Mg", "4b", 0.3422, 0.3421, 0.7444], ["Mg", "4b", 0.442, 0.1599, 0.9464], ["Al", "2a", 0.8212, 0, 0.5375], ["Al", "4b", 0.0956, 0.0929, 0.7162], ["Al", "4b", 0.1845, 0.1829, 0.5327], ["Al", "4b", 0.2284, 0.4066, 0.9749], ["Al", "4b", 0.2774, 0.0907, 0.348], ["Al", "4b", 0.4997, 0.3173, 0.1615]], "relaxed_in": "r²SCAN", "before_relaxation": {"source": "a calculated one from the Materials Project", "space_group": "Cm", "cell": {"a": 10.444, "b": 14.977, "c": 9.174, "beta": 124.51}, "sites": [["Mg", "2a", 0, 0, 0], ["Mg", "2a", 0.0006, 0, 0.3473], ["Mg", "2a", 0.3089, 0, 0.0568], ["Mg", "2a", 0.3449, 0, 0.6911], ["Mg", "2a", 0.6011, 0, 0.6321], ["Mg", "2a", 0.6315, 0, 0.1654], ["Mg", "4b", 0.0136, 0.3015, 0.6619], ["Mg", "4b", 0.0391, 0.3565, 0.3455], ["Mg", "4b", 0.1976, 0.1987, 0.0292], ["Mg", "4b", 0.3271, 0.3259, 0.3463], ["Mg", "4b", 0.3405, 0.3418, 0.7442], ["Mg", "4b", 0.4408, 0.1595, 0.9464], ["Al", "2a", 0.8175, 0, 0.5336], ["Al", "4b", 0.0939, 0.0928, 0.7165], ["Al", "4b", 0.1822, 0.1823, 0.5307], ["Al", "4b", 0.225, 0.4063, 0.9716], ["Al", "4b", 0.2743, 0.0907, 0.3471], ["Al", "4b", 0.4978, 0.3166, 0.1611]]}}, "values": {"formation_energy_eV_per_atom": -0.011, "energy_above_hull_meV_per_atom": 7, "cohesive_energy_eV_per_atom": 2.43, "band_gap_eV": 0.0, "states_at_fermi_level_per_eV_per_atom": 0.3, "unenhanced_sommerfeld_coefficient_mJ_per_K2_per_mol_of_atoms": 0.71, "density_g_per_cm3": 2.11, "volume_Å3_per_atom": 19.97, "magnetic_order": "none", "dimensions_of_bonding": 3, "is_polar": true, "nearest_neighbours_Å": {"Al–Al": 2.68, "Mg–Al": 2.76, "Mg–Mg": 2.92}, "neighbours": {"Mg1": "7 Mg (4 at 3.00 to 3.15 and 3 at 3.55 Å) and 9 Al at 3.06 to 3.54 Å", "Mg2": "5 Mg (2 at 3.14, 2 at 3.15 and 1 at 3.23 Å) and 11 Al at 3.18 to 3.24 Å", "Mg3": "9 Mg at 2.92 to 3.56 Å and 4 Al (2 at 2.95 and 2 at 3.14 Å)", "Mg4": "8 Mg (4 at 3.04 to 3.15 and 4 at 3.53 to 3.56 Å) and 6 Al (4 at 3.09 and 2 at 3.10 Å)", "Mg5 and Mg7": "5 Al at 2.86 to 3.17 Å and 8 Mg (7 at 3.02 to 3.16 and 1 at 3.53 to 3.55 Å)", "Mg6": "3 Al (1 at 2.76 and 2 at 2.82 Å) and 9 Mg at 2.92 to 3.54 Å [distorted icosahedron]", "Mg8": "4 Al (1 at 2.89, 2 at 2.95 and 1 at 3.23 Å) and 9 Mg at 3.06 to 3.49 Å", "Mg9 and Mg11": "5 Al at 2.88 to 3.17 Å and 8 Mg at 3.03 to 3.55 Å", "Mg10": "8 Mg at 3.02 to 3.59 Å and 5 Al at 3.08 to 3.15 Å [3 more Al at 3.55 to 3.57 Å]", "Mg12": "4 Al (1 at 2.88, 1 at 3.03 and 2 at 3.14 Å) and 9 Mg (8 at 3.00 to 3.19 and 1 at 3.59 Å)", "Al1": "2 Al at 2.73 Å and 10 Mg at 2.76 to 3.48 Å [distorted icosahedron]", "Al2, Al3, Al5 and Al6": "3 Al at 2.68 to 2.76 Å and 8 Mg at 2.88 to 3.20 Å", "Al4": "2 Al at 2.68 and 2.77 Å and 9 Mg at 2.82 to 3.24 Å"}, "lowest_mixture_of_other_formulas": [{"formula": "Mg3Al2", "space_group": "P4_132", "share_of_atoms": 0.948, "formation_energy_eV_per_atom": -0.018, "structure_is_from": "OQMD"}, {"formula": "Mg", "share_of_atoms": 0.052}], "energy_above_that_mixture_meV_per_atom": 7}, "notes_on_the_results": {"notes": ["No moments survive from a start with parallel spins."]}, "run_times": {"relaxation_and_ground_state": ["The learned potential PET-MAD, first guess at the structure, which DFT may not use (29 atoms): 10 s on 4 vCPUs (Intel Xeon).", "r²SCAN single point, 4 runs (29 atoms): from 12 s (60 k-points, light settings) to 38 s (180 k-points) on 16 vCPUs (AMD EPYC), summing to 96 s.", "r²SCAN relaxation (29 atoms, 4×4×4 k-mesh, 4 steps): 19 s on 16 vCPUs (AMD EPYC).", "r²SCAN single point with band energies (29 atoms, 90 k-points, bands at 156 k-points): 57 s on 16 vCPUs (AMD EPYC).", "Together these used 47 vCPU-minutes."]}}